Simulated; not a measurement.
{"formula": "FrAm2Ta3O10", "space_group": "P4/mmm", "property": "electric field gradients and quadrupole couplings", "method": {"name": "r²SCAN", "program": "dft", "known_error": "In our tests on 74 crystals, none a known magnet or with a U, 83 quadrupole couplings lay typically 10% from the measured ones, but small ones can be far off, and in four salts with nearly degenerate d orbitals Fe's Mössbauer splittings were mostly 1.6 to 3 times too large."}, "notes": ["The gradients are for atoms at rest. Vzz is the tensor's principal value of largest size. A coupling is the size of eQVzz/h, for the isotope's tabulated quadrupole moment Q (Stone, IAEA, INDC(NDS)-0833, 2021). A site's number counts its element's sites in the structure's order.", "Spin–orbit coupling is left out, which can move the gradients at and beside Am and Ta. In our tests it moved some heavy elements' by next to nothing, and Bi's in Bi₂Se₃ by over half.", "We haven't compared a gradient at Fr with measurement, so the known error doesn't cover it.", "The gradients are those of the magnetic state, whose order, uneven filling of the orbitals or slight distortion can give a site a gradient or an asymmetry that the structure's symmetry forbids. Where it makes a site's atoms differ, the largest is given. An NQR line leaves out the hyperfine field of that order, which would split it.", "The remaining notes are on the crystal's structure and ground state.", "Nearly all the compounds of Am and Fr from which the hull is built are copies of like elements' compounds, so a missing competing phase is likelier than usual.", "A partly filled 5f shell has several states in r²SCAN, and a calculation can end in one that is up to 0.1 eV per atom above the lowest, with another gap and another ranking of the magnetic orders. In our tests against measurement, r²SCAN bound trivalent americium too weakly, by about 0.8 eV for each Am atom, and tetravalent by 0.4. So it can make americium divalent where it really isn't.", "The ground state's moments on americium are the spins alone, without the orbital moments that spin–orbit coupling brings. In trivalent americium, the usual kind, the orbital moment cancels the spin, so americium may really have no moment.", "r²SCAN puts the filled 5f levels of americium too high and the empty ones too low, which can close a gap.", "Without a U, r²SCAN can turn an insulating oxide or halide with moments into a metal.", "r²SCAN can give a metal moments that are too large, or that the real one lacks, and can choose the wrong order."], "caution": "Some of these results are doubtful; see the notes after them.", "values": {"sites": {"Fr": {"Vzz_1e21_V_per_m2": 4.57, "asymmetry": 0.0}, "Am": {"Vzz_1e21_V_per_m2": null}, "Ta1": {"Vzz_1e21_V_per_m2": -6.79, "asymmetry": 0.0, "isotope": "181Ta", "quadrupole_coupling_size_MHz": 520, "highest_NQR_line_MHz": 111}, "Ta2": {"Vzz_1e21_V_per_m2": -4.82, "asymmetry": 0.0, "isotope": "181Ta", "quadrupole_coupling_size_MHz": 369, "highest_NQR_line_MHz": 79.1}, "O1": {"Vzz_1e21_V_per_m2": -0.78, "asymmetry": 0.08, "Vzz_axis": "along c", "isotope": "17O", "quadrupole_coupling_size_MHz": 0.482, "highest_NQR_line_MHz": 0.144}, "O2": {"Vzz_1e21_V_per_m2": -3.97, "asymmetry": 0.0, "Vzz_axis": "along c (towards a neighbouring Ta)", "isotope": "17O", "quadrupole_coupling_size_MHz": 2.45, "highest_NQR_line_MHz": 0.736}, "O3": {"Vzz_1e21_V_per_m2": -0.39, "asymmetry": 0.0, "Vzz_axis": "along c (towards a neighbouring Ta)", "isotope": "17O", "quadrupole_coupling_size_MHz": 0.24, "highest_NQR_line_MHz": 0.072}, "O4": {"Vzz_1e21_V_per_m2": 2.84, "asymmetry": 0.99, "isotope": "17O", "quadrupole_coupling_size_MHz": 1.76, "highest_NQR_line_MHz": 0.465}}}, "structure": {"cell": {"a": 3.953, "c": 15.511}, "sites": [["Fr", "1a", 0, 0, 0], ["Am", "2g", 0, 0, 0.3572], ["Ta", "1d", 0.5, 0.5, 0.5], ["Ta", "2h", 0.5, 0.5, 0.223], ["O", "2e", 0, 0.5, 0.5], ["O", "2h", 0.5, 0.5, 0.1087], ["O", "2h", 0.5, 0.5, 0.3728], ["O", "4i", 0, 0.5, 0.249]], "relaxed_in": "r²SCAN", "starting_structure": "a guess, made by putting other elements into another crystal's structure, with its cell estimated from like compounds, by learned potentials and a fit to DFT's volumes"}, "ground_state": {"method": "r²SCAN", "program": "dft", "energy_above_hull_meV_per_atom": 0, "magnetic_order": "antiferromagnetic"}, "notes_on_the_results": {"notes": ["In 10²¹ V/m², Vzz comes out as +7.4 (asymmetry 0.00) at Am. That isn't given as a value, since the f shell may be partly filled, and this calculation can't be relied on for which of its orbitals are filled.", "By Löwdin's projections, O1's p orbital along the axis of Vzz holds 1.67 electrons, and the two across it 1.64 each on average; O2's p orbital along the axis of Vzz holds 1.66 electrons, and the two across it 1.61 each on average; O4's p orbital along the axis of Vzz holds 1.60 electrons, and the two across it 1.68 each on average. These counts move charge from anions to cations, so they compare only between sites with like neighbours, and to about 0.03 electron. In our tests an imbalance of under 0.2 electron followed the gradient poorly.", "At Fr, Ta1 and Ta2, a coarser mesh of k-points may change the gradient by up to a quarter, or by 0.04 × 10²¹ V/m² where it is small.", "Where the asymmetry is near 1, Vzz's sign and axis say little.", "The remaining notes are on the crystal's structure and ground state.", "Spin–orbit coupling takes the ground state's density of states at the Fermi level from 0.23 to 0.18 per eV per atom."]}, "run_times": {"this_property": ["r²SCAN single point with electric field gradients, 2 runs (32 atoms, spin-polarised): 25 s (200 k-points) and 45 s (128 k-points) on 16 vCPUs.", "r²SCAN single point (32 atoms, 196 k-points, spin-polarised): 67 s on 16 vCPUs (Intel Xeon).", "Together these used 37 vCPU-minutes."]}}